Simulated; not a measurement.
{"formula": "Tl2PbMnBr6", "space_group": "R-3", "property": "band gap", "method": {"name": "HSE06, without phonons or spin–orbit coupling, but for the values that name the coupling", "program": "dft", "known_error": "In our tests on 44 magnetic insulators of 3d metals, HSE06 missed the measured gap, mostly an edge of absorption, by 0.7 eV on average, and was usually too wide."}, "notes": ["Whether the gap is direct is judged in the zone of the magnetic cell, which is twice as large as the crystal's primitive cell and folds its bands.", "Excitations within a partly filled d shell can absorb light far below this gap.", "That is with the moments along c, and is only an estimate, since a magnet's band edges may be other states in the two methods.", "The remaining notes are on the crystal's structure and ground state.", "r²SCAN+U+rVV10 can choose the wrong magnetic order, or give one to a crystal that really has none."], "values": {"band_gap_eV": 3.54, "gap_type": "indirect", "least_direct_gap_eV": 3.67, "band_gap_with_spin_orbit_eV": 3.19, "sizes_of_the_largest_moments_within_atomic_spheres_μB": {"Mn": 4.54}}, "structure": {"cell": {"a": 7.922, "c": 18.203}, "sites": [["Tl", "6c", 0, 0, 0.2694], ["Pb", "3a", 0, 0, 0], ["Mn", "3b", 0, 0, 0.5], ["Br", "18f", 0.0286, 0.4274, 0.25]], "relaxed_in": "r²SCAN+U+rVV10 (U = 1.7 eV on Mn)", "starting_structure": "a calculated one from the Alexandria database"}, "ground_state": {"method": "r²SCAN+U+rVV10", "program": "dft", "energy_above_hull_meV_per_atom": 54, "band_gap_eV": 3.06, "band_gap_with_spin_orbit_eV": 2.71, "magnetic_order": "antiferromagnetic"}, "notes_on_the_results": {"notes": ["The gap with spin–orbit coupling is HSE06's, less the 0.35 eV that the coupling takes from the gap in r²SCAN+U+rVV10 on this structure."]}, "run_times": {"this_property": ["HSE06 single point with band energies (20 atoms, 12 k-points, bands at 8 k-points, spin-polarised): 98 s on 32 vCPUs (Intel Xeon).", "PBEsol+U single point (20 atoms, 4 k-points, spin-polarised): 18 s on 4 vCPUs (Intel Xeon).", "HSE06 single point (20 atoms, 12 k-points, spin-polarised): 29 s on 32 vCPUs (Intel Xeon).", "Together these used 69 vCPU-minutes."]}}